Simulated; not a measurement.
{"formula": "Y2AsS", "space_group": "R-3m", "property": "orbital make-up of the electronic states", "method": {"name": "r²SCAN, with Löwdin's projections of the states", "program": "our DFT code", "known_error": "In our tests on 61 crystals, our DFT code and VASP agreed within 0.05 eV on a centre and 1 point on a share nine times in ten, but another choice of orbitals often changes a share by 10 to 60% of itself, and typically moves a centre by 0.1 eV, or by 0.3 for an early metal's d and 0.7 for a metal's p."}, "notes": ["Our DFT code projects the states on free atoms' orbitals, made orthogonal by Löwdin's method, and our own script averages over energy, so counts and shares are approximate.", "A shell's centre is the mean energy of the middle 80% of its filled states, over all its element's atoms, and its marks are the means around their 10% and 90% points. Its count includes its share of the bonds, so a formally empty shell has one too.", "Energies are from the Fermi level, and states are counted down to −17 eV. A shell may have gaps between its marks, so its centre is a mean and needn't be a level. Weight in a distant band can pull a mark far out, and the centre too.", "Densities of states are of both spins, and are converged to about 5%, except beside narrow peaks and in dips. Those at the Fermi level are averaged over about 0.1 eV, so beside a steep edge they take in its tail.", "The rest of the states lies in shells that aren't named, such as most elements' outer s, or in no orbital, as between the atoms. Most metals' empty p shells aren't projected on, so their neighbours' counts and shares take in part of that weight.", "The d shell of Y is wide enough to take in part of the neighbours' states, so its weight in the filled states and at the Fermi level can be too high."], "values": {"filled_shells": {"Y 4d": {"electrons_per_atom": 2.0, "centre_eV": null, "lower_mark_eV": null, "upper_mark_eV": -0.5}, "As 4s": {"electrons_per_atom": 1.5, "centre_eV": -11.46, "lower_mark_eV": -11.8, "upper_mark_eV": -11.0}, "As 4p": {"electrons_per_atom": 3.9, "centre_eV": -3.32, "lower_mark_eV": -4.6, "upper_mark_eV": -2.5}, "S 3p": {"electrons_per_atom": 4.7, "centre_eV": -5.33, "lower_mark_eV": -6.1, "upper_mark_eV": -4.0}}, "states_at_the_fermi_level_per_eV_per_atom": 0.3, "mean_states_per_eV_per_atom_in_ranges_from_the_fermi_level": {"−1.5 to 0 eV": 0.16, "−0.3 to 0 eV": 0.29, "0 to 0.3 eV": 0.33, "0 to 1.5 eV": 0.5}, "shares_at_the_fermi_level_percent": {"Y 4d": 82, "As 4p": 7, "S 3p": 5, "the rest": 6}, "states_at_the_fermi_level_per_eV_per_atom_of_its_element": {"Y 4d": 0.5, "As 4s": 0.003, "As 4p": 0.079, "S 3p": 0.062}}, "structure": {"cell": {"a": 4.027, "c": 19.596}, "sites": [["Y", "6c", 0, 0, 0.2499], ["As", "3a", 0, 0, 0], ["S", "3b", 0, 0, 0.5]], "relaxed_in": "r²SCAN", "starting_structure": "a calculated one from the Materials Project"}, "ground_state": {"method": "r²SCAN", "program": "our DFT code", "energy_above_hull_meV_per_atom": 2, "magnetic_order": "none"}, "notes_on_the_results": {"notes": ["Part of Y 4d lies far down, among the s bands, which pull its lower mark down to −10.4 eV, and can pull its centre too, which comes out at −3.93 eV, so neither is given as a value.", "Within 1.5 eV of the Fermi level the density of states, per eV and atom and averaged over about 0.1 eV, is highest (0.73) at the upper end of that range. Within 1.5 eV of the Fermi level it is lowest (0.035) at the lower end of that range."]}, "run_times": {"this_property": ["Our DFT code, r²SCAN single point with density of states (4 atoms, 10×10×10 k-mesh, 19×19×19 k-mesh for the density of states): 12 s on 16 vCPUs (AMD EPYC)."]}}